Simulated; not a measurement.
{"formula": "RbNaZn2P2", "space_group": "P-3m1", "property": "self-trapping of a carrier as a small polaron", "of": {"carrier": "electron"}, "method": {"name": "r²SCAN supercell at one k-point, searched from several distortions in PBEsol, with the carrier's self-interaction avoided by taking its energy from an orbital of the distorted, neutral cell and its forces from a run with a twentieth of it", "program": "VASP 6.6.1, with our DFT code for the permittivities", "known_error": "In 34 cases in oxides and halides, of which only three were free holes, it agreed with measurement on whether a carrier traps itself."}, "notes": ["A starting distortion around a single atom was calculated for Rb and Zn, and for no other element.", "The remaining notes are on the crystal's structure and ground state.", "The gap in r²SCAN is typically 20 to 30% too narrow, by our tests."], "structure": {"cell": {"a": 4.046, "c": 9.678}, "sites": [["Rb", "1a", 0, 0, 0], ["Na", "1b", 0, 0, 0.5], ["Zn", "2d", "1/3", "2/3", 0.2854], ["P", "2d", "1/3", "2/3", 0.7206]], "relaxed_in": "r²SCAN", "starting_structure": "a calculated one from the Open Quantum Materials Database"}, "values": {"trapping_energy_eV": 0.0}, "ground_state": {"method": "r²SCAN", "program": "our DFT code", "energy_above_hull_meV_per_atom": 0, "magnetic_order": "none"}, "notes_on_the_results": {"notes": ["The supercell has 54 atoms, and its images lie 11.9 Å apart. In that cell, at one mean-value k-point, away from Γ, VASP relaxed three starting distortions with PBEsol, in which none bound the electron, and then the likeliest of them with r²SCAN. In r²SCAN, at that k-point, the undistorted cell's lowest empty orbital is 52% on Rb, 38% on Zn and 5% on P, counting only what lies within spheres about the atoms, which would miss much of it if it is s-like.", "No self-trapped electron was found. From the likeliest starting structure it spread too far to count as localised in both functionals, even when the forces that it exerts on the atoms were artificially increased. So the trapping energy is given as 0. A large polaron, wider than the cell, isn't ruled out."]}, "run_times": {"this_property": ["Our DFT code, r²SCAN single point (6 atoms, 72 k-points): 6 s on 4 vCPUs (Intel Xeon).", "Our DFT code, r²SCAN DFPT Γ-point phonons, permittivity and Born charges with their ground state (6 atoms, 243 k-points, 576-point k-mesh for the density and further k-points of its own for the field's response): 56 s on 16 vCPUs (Intel Xeon)."]}}